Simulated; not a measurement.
{"series": "Hyperfine couplings: oxygen vacancies in amorphous In–Zn oxide (In:Zn = 1:3)", "what_changes": "the site", "about": "These values are gathered from the members' own records, and the series may have further members that aren't given here. A pair of members is compared in the methods that have both. The methods disagree on it if two put it in opposite orders, each by more than any stated margin, and it's otherwise too close to tell if one is within that margin. Signs are counted likewise. A percentage is null where the mean size is within the margin. Agreement between methods doesn't show that they're right.", "quantities": [{"quantity": "the standard deviation of the whole ESR pattern at charge +1, in mT", "methods_and_checks": ["Plane-wave PAW DFT in VASP 6.6.1, with the potentials In_d, Ga_d_GW, Zn, O and H, at 450 eV, in a periodic amorphous cell of about 72 metal atoms, made self-consistent at the one k-point (¼, ¼, ¼). Each run begins with a rough one in PBEsol, which in a charged cell gives a BRMIX warning, as it starts from neutral atoms. Every run is a single point at a structure that r²SCAN relaxed in our DFT code, in a cell that a learned potential had quenched. A defect's structure is a minimum from a search about one site. It needn't be the lowest there, nor its charge the stable one. The cell has one defect for about 100 O, and a uniform background cancels any charge. Its O are matched to the perfect film's by the least movement, which also names any vacant site, and a distance from the defect is from the nearest of that site and its H. r²SCAN and LAK are meta-GGAs, and HSE06 is a screened hybrid. A hyperfine coupling, as ESR or ENDOR sees it, is between the cell's one unpaired electron and a nucleus, with the atoms at rest, scalar relativity and no spin–orbit coupling. It has an isotropic (Fermi contact) part and a dipolar one, and its principal values include both. The core's polarisation is included for O, and left out for the metals. The nuclear g-factors are 5.586 for ¹H, −0.758 for ¹⁷O, 1.231 for ¹¹⁵In, 1.344 for ⁶⁹Ga and 0.350 for ⁶⁷Zn, from PySCF's table. An atom's spin is that within its own sphere, so the atoms' spins add up to less than one, and H's small sphere holds only about 37% of a neutral H atom's. The spread is the share of the atoms over which the spin lies, by the participation ratio of their spins' sizes. The pattern's standard deviation is that in field of all the ESR lines together, resolved splittings included, from the couplings of all the cell's In, Ga and H, taken as those isotopes, over all directions, at a g of 2 and in a much greater field. It isn't one line's width, and where one nucleus gives most of it, ESR may see separate lines. In, Ga and Zn count as bonded to O within 2.65, 2.35 and 2.5 Å, and to H within 2.45, 2.2 and 2.25, and H to O within 1.3. Such a form is almost never the stable one, and many sites have none. Of about 2,100, 99% lay over the mean of the two neighbouring charges in HSE06, and a neutral H atom by 1.7 to 3.2 eV. In eight small radicals in r²SCAN, each element's largest principal values were on average within 3% of those of PySCF with all electrons. In another, whose spin lies in a p orbital of O, r²SCAN's isotropic part there was 50% too large, and HSE06's 4%. At a Zn with spin in its d shell, the core's term that is left out can exceed the isotropic coupling. In six defects' cells in r²SCAN, four k-points moved the largest isotropic coupling by at most 3%, though in three the gap closed, so a larger cell, which wasn't tried, might not hold the electron so. LAK's and HSE06's values are at r²SCAN's structure, and would differ at their own. No second code has repeated a film. Against the largest principal values at ten nuclei, of interstitial Zn in ZnSe, H in CaF₂, muonium in MgO and the radicals ZnH, GaO and InO, HSE06's median miss was 5%, with eight within 30%, which passes our bars of 15% and three quarters. r²SCAN's was 5%, and LAK's 6%. But the only Ga and In among them, in GaO and InO, were 46 and 68% too small in HSE06, 30 and 44% in r²SCAN, and 10 and 12% in LAK. We found no measured coupling of a vacancy, or in a film."], "members": [{"member": "cell 1, site 89", "note": "Its form is shallow in r²SCAN, and may ionise in a larger cell.", "r²SCAN": 34.6, "LAK": 24.6, "HSE06": 36.9}, {"member": "cell 2, site 122", "note": "Its form is shallow in r²SCAN, and may ionise in a larger cell.", "r²SCAN": 410.9, "LAK": 437.5, "HSE06": 450.7}, {"member": "cell 2, site 130", "note": "Its form is shallow in r²SCAN, and may ionise in a larger cell.", "r²SCAN": 317.1, "LAK": 337.4, "HSE06": 353.6}, {"member": "cell 2, site 141", "note": "Its form is shallow in r²SCAN, and may ionise in a larger cell.", "r²SCAN": 31.1, "LAK": 22.0, "HSE06": 37.6}, {"member": "cell 3, site 102", "note": "Its form is shallow in r²SCAN, and may ionise in a larger cell.", "r²SCAN": 117.0, "LAK": 106.1, "HSE06": 133.3}, {"member": "cell 3, site 128", "note": "Its form is shallow in r²SCAN, and may ionise in a larger cell.", "r²SCAN": 19.5, "LAK": 12.7, "HSE06": 16.8}, {"member": "cell 3, site 77", "note": "Its form is shallow in r²SCAN, and may ionise in a larger cell.", "r²SCAN": 38.8, "LAK": 27.7, "HSE06": 36.4}, {"member": "cell 4, site 120", "note": "Its form is shallow in r²SCAN, and may ionise in a larger cell."}, {"member": "cell 4, site 144", "r²SCAN": 18.1, "LAK": 14.9, "HSE06": 17.0}, {"member": "cell 5, site 72", "note": "Its form is shallow in r²SCAN, and may ionise in a larger cell. Its form relaxes to another structure in HSE06, and ionises.", "r²SCAN": 12.7, "LAK": 9.0, "HSE06": 10.9}, {"member": "cell 5, site 93", "note": "Its form is shallow in r²SCAN, and may ionise in a larger cell.", "r²SCAN": 356.2, "LAK": 380.1, "HSE06": 398.3}, {"member": "cell 6, site 146", "note": "Its form is shallow in r²SCAN, and may ionise in a larger cell.", "r²SCAN": 20.4, "LAK": 12.9, "HSE06": 18.7}, {"member": "cell 7, site 129", "note": "Its form is shallow in r²SCAN, and may ionise in a larger cell. Its form lies over another that a wider search found at its site.", "r²SCAN": 20.2, "LAK": 13.2, "HSE06": 18.6}, {"member": "cell 7, site 129, from a later search", "note": "Its form is shallow in r²SCAN, and may ionise in a larger cell.", "r²SCAN": 25.6, "LAK": 17.2, "HSE06": 23.7}, {"member": "cell 7, site 131", "note": "Its form is shallow in r²SCAN, and may ionise in a larger cell.", "r²SCAN": 296.0, "LAK": 330.2, "HSE06": 349.6}, {"member": "cell 7, site 93", "note": "Its form is shallow in r²SCAN, and may ionise in a larger cell.", "r²SCAN": 262.6, "LAK": 290.0, "HSE06": 287.7}]}, {"quantity": "⁶⁷Zn's isotropic coupling at the metal with the most spin at charge +1, in MHz", "methods_and_checks": ["Plane-wave PAW DFT in VASP 6.6.1, with the potentials In_d, Ga_d_GW, Zn, O and H, at 450 eV, in a periodic amorphous cell of about 72 metal atoms, made self-consistent at the one k-point (¼, ¼, ¼). Each run begins with a rough one in PBEsol, which in a charged cell gives a BRMIX warning, as it starts from neutral atoms. Every run is a single point at a structure that r²SCAN relaxed in our DFT code, in a cell that a learned potential had quenched. A defect's structure is a minimum from a search about one site. It needn't be the lowest there, nor its charge the stable one. The cell has one defect for about 100 O, and a uniform background cancels any charge. Its O are matched to the perfect film's by the least movement, which also names any vacant site, and a distance from the defect is from the nearest of that site and its H. r²SCAN and LAK are meta-GGAs, and HSE06 is a screened hybrid. A hyperfine coupling, as ESR or ENDOR sees it, is between the cell's one unpaired electron and a nucleus, with the atoms at rest, scalar relativity and no spin–orbit coupling. It has an isotropic (Fermi contact) part and a dipolar one, and its principal values include both. The core's polarisation is included for O, and left out for the metals. The nuclear g-factors are 5.586 for ¹H, −0.758 for ¹⁷O, 1.231 for ¹¹⁵In, 1.344 for ⁶⁹Ga and 0.350 for ⁶⁷Zn, from PySCF's table. An atom's spin is that within its own sphere, so the atoms' spins add up to less than one, and H's small sphere holds only about 37% of a neutral H atom's. The spread is the share of the atoms over which the spin lies, by the participation ratio of their spins' sizes. The pattern's standard deviation is that in field of all the ESR lines together, resolved splittings included, from the couplings of all the cell's In, Ga and H, taken as those isotopes, over all directions, at a g of 2 and in a much greater field. It isn't one line's width, and where one nucleus gives most of it, ESR may see separate lines. In, Ga and Zn count as bonded to O within 2.65, 2.35 and 2.5 Å, and to H within 2.45, 2.2 and 2.25, and H to O within 1.3. Such a form is almost never the stable one, and many sites have none. Of about 2,100, 99% lay over the mean of the two neighbouring charges in HSE06, and a neutral H atom by 1.7 to 3.2 eV. In eight small radicals in r²SCAN, each element's largest principal values were on average within 3% of those of PySCF with all electrons. In another, whose spin lies in a p orbital of O, r²SCAN's isotropic part there was 50% too large, and HSE06's 4%. At a Zn with spin in its d shell, the core's term that is left out can exceed the isotropic coupling. In six defects' cells in r²SCAN, four k-points moved the largest isotropic coupling by at most 3%, though in three the gap closed, so a larger cell, which wasn't tried, might not hold the electron so. LAK's and HSE06's values are at r²SCAN's structure, and would differ at their own. No second code has repeated a film. Against the largest principal values at ten nuclei, of interstitial Zn in ZnSe, H in CaF₂, muonium in MgO and the radicals ZnH, GaO and InO, HSE06's median miss was 5%, with eight within 30%, which passes our bars of 15% and three quarters. r²SCAN's was 5%, and LAK's 6%. But the only Ga and In among them, in GaO and InO, were 46 and 68% too small in HSE06, 30 and 44% in r²SCAN, and 10 and 12% in LAK. We found no measured coupling of a vacancy, or in a film."], "members": [{"member": "cell 1, site 89, Zn 67 (3 O)", "note": "Its form is shallow in r²SCAN, and may ionise in a larger cell.", "r²SCAN": 216.0, "LAK": 231.0, "HSE06": 239.0}, {"member": "cell 2, site 141, Zn 56 (3 O)", "note": "Its form is shallow in r²SCAN, and may ionise in a larger cell.", "r²SCAN": 266.0, "LAK": 276.0, "HSE06": 271.0}, {"member": "cell 3, site 102, Zn 54 (3 O)", "note": "Its form is shallow in r²SCAN, and may ionise in a larger cell.", "r²SCAN": 294.0, "LAK": 307.0, "HSE06": 296.0}, {"member": "cell 3, site 128, Zn 44 (3 O)", "note": "Its form is shallow in r²SCAN, and may ionise in a larger cell.", "r²SCAN": 224.0, "LAK": 238.0, "HSE06": 244.0}, {"member": "cell 3, site 77, Zn 52 (3 O)", "note": "Its form is shallow in r²SCAN, and may ionise in a larger cell.", "r²SCAN": 320.0, "LAK": 367.0, "HSE06": 353.0}, {"member": "cell 4, site 144, Zn 32 (3 O)", "r²SCAN": 228.0, "LAK": 237.0, "HSE06": 236.0}, {"member": "cell 5, site 72, Zn 37 (3 O)", "note": "Its form is shallow in r²SCAN, and may ionise in a larger cell. Its form relaxes to another structure in HSE06, and ionises.", "r²SCAN": 263.0, "LAK": 270.0, "HSE06": 277.0}, {"member": "cell 6, site 146, Zn 23 (3 O)", "note": "Its form is shallow in r²SCAN, and may ionise in a larger cell.", "r²SCAN": 293.0, "LAK": 322.0, "HSE06": 319.0}, {"member": "cell 7, site 129, Zn 57 (3 O)", "note": "Its form is shallow in r²SCAN, and may ionise in a larger cell. Its form lies over another that a wider search found at its site.", "r²SCAN": 190.0, "LAK": 192.0, "HSE06": 205.0}, {"member": "cell 7, site 129, from a later search, Zn 57 (3 O)", "note": "Its form is shallow in r²SCAN, and may ionise in a larger cell.", "r²SCAN": 158.0, "LAK": 158.0, "HSE06": 172.0}], "agreement": {"margin": 10.0, "all methods": {"on_each_member's_sign": {"agree": 10, "disagree": 0}, "on_each_pair's_order": {"agree": 40, "disagree": 0, "too_close_to_tell": 5}}, "LAK against r²SCAN": {"on_each_member's_sign": {"agree": 10, "disagree": 0}, "on_each_pair's_order": {"agree": 40, "disagree": 0, "too_close_to_tell": 5}, "mean_difference": 14.6, "mean_absolute_difference_as_percent_of_the_mean_size": 6.0, "mean_absolute_difference_in_changes_between_members_as_percent_of_their_mean_size": 24.5}, "HSE06 against r²SCAN": {"on_each_member's_sign": {"agree": 10, "disagree": 0}, "on_each_pair's_order": {"agree": 40, "disagree": 0, "too_close_to_tell": 5}, "mean_difference": 16.0, "mean_absolute_difference_as_percent_of_the_mean_size": 6.5, "mean_absolute_difference_in_changes_between_members_as_percent_of_their_mean_size": 19.0}}}, {"quantity": "¹¹⁵In's isotropic coupling at the metal with the most spin at charge +1, in MHz", "methods_and_checks": ["Plane-wave PAW DFT in VASP 6.6.1, with the potentials In_d, Ga_d_GW, Zn, O and H, at 450 eV, in a periodic amorphous cell of about 72 metal atoms, made self-consistent at the one k-point (¼, ¼, ¼). Each run begins with a rough one in PBEsol, which in a charged cell gives a BRMIX warning, as it starts from neutral atoms. Every run is a single point at a structure that r²SCAN relaxed in our DFT code, in a cell that a learned potential had quenched. A defect's structure is a minimum from a search about one site. It needn't be the lowest there, nor its charge the stable one. The cell has one defect for about 100 O, and a uniform background cancels any charge. Its O are matched to the perfect film's by the least movement, which also names any vacant site, and a distance from the defect is from the nearest of that site and its H. r²SCAN and LAK are meta-GGAs, and HSE06 is a screened hybrid. A hyperfine coupling, as ESR or ENDOR sees it, is between the cell's one unpaired electron and a nucleus, with the atoms at rest, scalar relativity and no spin–orbit coupling. It has an isotropic (Fermi contact) part and a dipolar one, and its principal values include both. The core's polarisation is included for O, and left out for the metals. The nuclear g-factors are 5.586 for ¹H, −0.758 for ¹⁷O, 1.231 for ¹¹⁵In, 1.344 for ⁶⁹Ga and 0.350 for ⁶⁷Zn, from PySCF's table. An atom's spin is that within its own sphere, so the atoms' spins add up to less than one, and H's small sphere holds only about 37% of a neutral H atom's. The spread is the share of the atoms over which the spin lies, by the participation ratio of their spins' sizes. The pattern's standard deviation is that in field of all the ESR lines together, resolved splittings included, from the couplings of all the cell's In, Ga and H, taken as those isotopes, over all directions, at a g of 2 and in a much greater field. It isn't one line's width, and where one nucleus gives most of it, ESR may see separate lines. In, Ga and Zn count as bonded to O within 2.65, 2.35 and 2.5 Å, and to H within 2.45, 2.2 and 2.25, and H to O within 1.3. Such a form is almost never the stable one, and many sites have none. Of about 2,100, 99% lay over the mean of the two neighbouring charges in HSE06, and a neutral H atom by 1.7 to 3.2 eV. In eight small radicals in r²SCAN, each element's largest principal values were on average within 3% of those of PySCF with all electrons. In another, whose spin lies in a p orbital of O, r²SCAN's isotropic part there was 50% too large, and HSE06's 4%. At a Zn with spin in its d shell, the core's term that is left out can exceed the isotropic coupling. In six defects' cells in r²SCAN, four k-points moved the largest isotropic coupling by at most 3%, though in three the gap closed, so a larger cell, which wasn't tried, might not hold the electron so. LAK's and HSE06's values are at r²SCAN's structure, and would differ at their own. No second code has repeated a film. Against the largest principal values at ten nuclei, of interstitial Zn in ZnSe, H in CaF₂, muonium in MgO and the radicals ZnH, GaO and InO, HSE06's median miss was 5%, with eight within 30%, which passes our bars of 15% and three quarters. r²SCAN's was 5%, and LAK's 6%. But the only Ga and In among them, in GaO and InO, were 46 and 68% too small in HSE06, 30 and 44% in r²SCAN, and 10 and 12% in LAK. We found no measured coupling of a vacancy, or in a film."], "members": [{"member": "cell 2, site 122, In 17 (4 O)", "note": "Its form is shallow in r²SCAN, and may ionise in a larger cell.", "r²SCAN": 3999.0, "LAK": 4260.0, "HSE06": 4388.0}, {"member": "cell 2, site 130, In 13 (4 O)", "note": "Its form is shallow in r²SCAN, and may ionise in a larger cell.", "r²SCAN": 3084.0, "LAK": 3284.0, "HSE06": 3441.0}, {"note": "Its form is shallow in r²SCAN, and may ionise in a larger cell."}, {"member": "cell 5, site 93, In 0 (4 O)", "note": "Its form is shallow in r²SCAN, and may ionise in a larger cell.", "r²SCAN": 3459.0, "LAK": 3696.0, "HSE06": 3872.0}, {"member": "cell 7, site 131, In 13 (4 O)", "note": "Its form is shallow in r²SCAN, and may ionise in a larger cell.", "r²SCAN": 2850.0, "LAK": 3198.0, "HSE06": 3381.0}, {"member": "cell 7, site 93, In 12 (3 O)", "note": "Its form is shallow in r²SCAN, and may ionise in a larger cell.", "r²SCAN": 2509.0, "LAK": 2799.0, "HSE06": 2756.0}]}]}